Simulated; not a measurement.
{"material": "amorphous SiO₂/largely crystalline HfO₂ with an oxide layer of 75% Mg and 25% Zr", "family": "dipole layers between amorphous silica and largely crystalline hafnia", "design": {"dopant": "Zr", "codopant": "Mg", "share": 75}, "added_cations_1e14_per_cm2": {"Mg": 5.44, "Zr": 1.81}, "method": "Learned potentials made this structure. NEP89 quenched the two films, and PET-MAD relaxed them, and then, with every mass set to 25 u, melted the middle of the stack at 5000 K, held it at 3200 K for 4.5 ps, cooled it to 1400 K in 9 ps and then to 100 K, and relaxed it. r²SCAN at 500 eV (PAW, Γ point, dipole correction) then relaxed it for up to 12 steps, towards 0.12 eV/Å. Atoms tagged 0 stayed where the potentials put them, and those tagged 2 moved as one body. The undoped stacks' and crystalline oxides' values were calculated beforehand in the DFT code, with the same PAW files. A threshold shift is the vacuum step of a blank, which is the same stack with a layer of HfO₂, less this stack's.", "check_against_measurements": "This method missed its check: for six elements, differences between mean shifts were 0.32 V off, where 0.25 was allowed and predicting no change gives 0.44. That supports a large change's direction, and not its size. The other quantities are unchecked. No measured shift was compared for Zr.", "limits": "There is no silicon channel, gate metal or fixed charge, and the layer was put at the interface by hand. The potentials have no explicit long-range electrostatics. PET-MAD's energies favour large dipoles more than r²SCAN's do, so it probably exaggerates differences between layers. The slab's free faces can set its gap. The melt's height is fixed by an assumed volume for each oxide, which the added thickness mostly repeats.", "note": "This is one small glass. Its step scatters from glass to glass by 0.6 to 1.2 V, depending on the layer, so only the mean of many is a prediction. A state's shares are as the DFT code divides it among the atoms, and another division would give other shares.", "zero_of_the_shifts": "The blank only adds HfO₂ to HfO₂, which should shift nothing, yet its vacuum step lies 0.26 ± 0.05 V from that of the stack with no layer, for an unknown cause. So the zero of these shifts is unsure by about that much, and those from the blank were mostly more negative than the measured ones. This layer's mean shift is negative from the blank and positive from the stack with no layer, so the calculation doesn't show which way it moves a threshold.", "threshold_shift_of_all_cells_V": {"mean": -0.155, "standard_error": 0.074, "cells": 128, "mean_from_the_stack_with_no_layer": 0.11}, "r2SCAN": {"vacuum_step_hafnia_less_silica_eV": -2.117, "slab_gap_eV": 4.263, "highest_filled_state_shares": {"Si": 0.04, "O": 0.95, "Hf": 0.0, "Mg": 0.01, "Zr": 0.0}, "lowest_empty_state_shares": {"Si": 0.0, "O": 0.39, "Hf": 0.53, "Mg": 0.0, "Zr": 0.08}, "threshold_shift_V": -0.188, "largest_force_left_eV_per_angstrom": 0.099, "dopants": {"Mg": {"effective_coordination_number": 3.96, "oxygen_bond_angstrom": 2.005, "share_of_its_oxygens_on_Si": 0.55, "share_of_its_oxygens_on_Hf": 0.45}, "Zr": {"effective_coordination_number": 4.78, "oxygen_bond_angstrom": 2.062, "share_of_its_oxygens_on_Si": 0.2, "share_of_its_oxygens_on_Hf": 0.6}}, "Si_O_Si_bridges": 43, "oxygens_on_one_Si": 10, "O_O_bonds": 0}, "structure_from_the_learned_potentials": {"cell_angstrom": [10.5, 10.5, 28.0], "elements": "Si O Si Si Si O O Si O O Si O O O O O Si O Si O O O O Si O Si Si O O O O Si O O O Si Si Si O O O Si Si Si Si O Si O O O O O O Si O O Si O O O O O O O O O Si O O Si O O Hf Hf O O O O Hf O Hf O O O O O O O Hf O O O O Hf Hf O O O Hf Hf O O Hf Hf O O O Hf O O O O O O O Hf Hf O Hf O O O O O O O O Hf O Hf O Hf Hf O O Hf O Hf O Hf O Hf Hf O O Mg O O Mg O O Zr Mg O Mg Mg Zr O O O O Mg", "tags": "000101000001100001110101011000110100001110110110101011000011010011101011212221211122111211212222122122212211221122212211112211121211211221221111111111111111111111", "positions_angstrom": [[4.517, 4.554, 6.004], [3.075, 4.313, 6.698], [4.161, 9.939, 6.022], [8.168, 6.732, 11.652], [8.043, 7.101, 6.087], [4.288, 0.628, 10.041], [4.951, 3.144, 5.348], [3.866, 0.668, 8.503], [1.1, 3.578, 8.365], [8.564, 9.489, 8.453], [5.426, 1.963, 6.365], [7.923, 9.94, 11.267], [9.947, 3.482, 12.952], [9.339, 2.092, 8.093], [1.422, 2.11, 6.257], [8.844, 5.83, 5.491], [1.598, 0.598, 6.838], [1.824, 0.326, 10.91], [3.286, 0.862, 11.288], [8.292, 7.585, 10.275], [9.036, 8.365, 6.149], [3.168, 2.45, 11.513], [6.899, 2.22, 6.931], [4.292, 3.9, 14.48], [2.257, 0.732, 8.316], [5.318, 6.055, 11.0], [8.726, 9.137, 10.04], [7.51, 6.721, 7.585], [4.508, 1.939, 7.719], [8.569, 0.456, 6.196], [1.551, 8.307, 11.957], [10.158, 10.386, 14.316], [5.689, 4.797, 7.111], [5.674, 5.95, 9.422], [2.621, 10.382, 5.802], [6.006, 6.187, 7.884], [9.541, 4.578, 6.206], [8.461, 1.982, 6.712], [4.73, 7.438, 11.444], [6.816, 5.836, 11.722], [10.293, 9.374, 10.301], [9.264, 9.726, 6.986], [2.908, 4.002, 11.861], [0.878, 9.654, 11.451], [1.624, 3.633, 6.812], [8.537, 10.315, 14.017], [7.674, 9.531, 12.846], [5.227, 0.574, 5.55], [4.196, 4.871, 11.387], [0.638, 4.596, 5.947], [1.435, 4.569, 11.484], [5.017, 7.252, 7.163], [6.196, 9.96, 13.371], [4.613, 9.908, 13.804], [9.304, 4.631, 7.84], [4.519, 5.859, 5.014], [5.155, 7.275, 5.536], [0.322, 10.137, 7.03], [10.387, 6.274, 14.802], [3.78, 10.416, 12.499], [6.736, 7.377, 5.152], [3.602, 3.019, 15.726], [4.384, 8.617, 5.115], [4.37, 9.854, 7.661], [7.164, 7.563, 15.728], [9.773, 3.674, 10.288], [10.283, 4.351, 11.692], [8.979, 3.137, 5.69], [0.177, 10.203, 12.801], [10.008, 3.449, 8.725], [2.894, 3.964, 13.531], [9.528, 5.849, 11.849], [3.793, 2.877, 21.466], [2.047, 6.506, 18.836], [9.037, 1.466, 20.981], [3.796, 1.505, 22.94], [2.046, 3.995, 21.164], [3.81, 0.055, 19.038], [0.295, 2.881, 21.462], [7.312, 2.556, 19.302], [5.653, 1.074, 18.859], [7.342, 5.31, 19.026], [5.542, 1.467, 20.98], [3.791, 6.765, 22.911], [0.388, 5.287, 19.103], [0.299, 7.862, 19.244], [7.326, 10.487, 19.07], [2.048, 9.252, 21.152], [5.518, 6.346, 18.837], [9.091, 2.503, 17.343], [7.294, 4.326, 22.985], [3.721, 7.908, 19.318], [3.79, 4.323, 22.986], [0.297, 8.135, 21.432], [5.542, 5.473, 22.55], [9.042, 3.992, 21.17], [5.065, 7.509, 17.234], [3.8, 9.561, 22.97], [9.047, 0.211, 22.558], [0.315, 9.075, 17.356], [5.542, 3.993, 21.174], [0.296, 4.326, 22.979], [7.297, 8.132, 21.437], [3.797, 3.803, 17.692], [0.293, 6.765, 22.904], [5.539, 6.72, 20.958], [3.889, 2.578, 19.276], [9.135, 6.432, 18.916], [5.551, 9.25, 21.155], [2.046, 6.725, 20.954], [2.039, 7.815, 17.265], [7.842, 4.288, 15.498], [7.291, 1.507, 22.942], [0.298, 9.563, 22.97], [0.296, 1.506, 22.932], [9.027, 1.103, 18.824], [3.798, 8.133, 21.434], [7.291, 6.766, 22.913], [7.361, 3.795, 17.572], [5.543, 4.809, 17.416], [7.264, 7.82, 19.116], [1.984, 2.464, 17.48], [9.038, 6.722, 20.955], [7.3, 9.562, 22.976], [3.743, 5.332, 19.12], [2.137, 5.086, 17.19], [0.3, 10.492, 18.901], [2.045, 5.473, 22.543], [8.96, 10.131, 17.209], [7.291, 2.879, 21.467], [0.27, 2.507, 19.356], [7.339, 8.933, 17.411], [9.044, 5.473, 22.545], [0.205, 1.237, 14.98], [9.234, 7.585, 17.227], [5.549, 0.211, 22.559], [2.05, 1.469, 20.979], [0.318, 3.761, 17.677], [9.046, 9.25, 21.153], [2.049, 0.211, 22.556], [2.099, 10.348, 17.099], [2.013, 1.098, 18.917], [3.757, 9.08, 17.628], [5.606, 10.047, 17.255], [0.506, 3.828, 15.654], [5.388, 1.735, 15.426], [5.822, 2.29, 17.227], [5.52, 3.053, 14.01], [5.25, 7.064, 15.309], [4.249, 5.411, 15.044], [8.132, 7.905, 12.878], [1.825, 5.273, 15.059], [2.181, 1.389, 15.695], [0.191, 9.089, 15.168], [0.588, 7.712, 13.643], [9.563, 2.955, 14.722], [8.638, 6.136, 15.638], [4.29, 8.389, 14.208], [2.18, 6.641, 13.797], [4.108, 0.389, 14.994], [9.153, 5.071, 17.377], [3.275, 7.676, 12.59]]}, "structure_after_r2SCAN": {"cell_angstrom": [10.5, 10.5, 28.0], "elements": "Si O Si Si Si O O Si O O Si O O O O O Si O Si O O O O Si O Si Si O O O O Si O O O Si Si Si O O O Si Si Si Si O Si O O O O O O Si O O Si O O O O O O O O O Si O O Si O O Hf Hf O O O O Hf O Hf O O O O O O O Hf O O O O Hf Hf O O O Hf Hf O O Hf Hf O O O Hf O O O O O O O Hf Hf O Hf O O O O O O O O Hf O Hf O Hf Hf O O Hf O Hf O Hf O Hf Hf O O Mg O O Mg O O Zr Mg O Mg Mg Zr O O O O Mg", "tags": "000101000001100001110101011000110100001110110110101011000011010011101011212221211122111211212222122122212211221122212211112211121211211221221111111111111111111111", "positions_angstrom": [[4.517, 4.554, 6.004], [3.075, 4.313, 6.698], [4.161, 9.939, 6.022], [8.346, 6.618, 11.571], [8.043, 7.101, 6.087], [4.308, 0.574, 10.035], [4.951, 3.144, 5.348], [3.866, 0.668, 8.503], [1.1, 3.578, 8.365], [8.564, 9.489, 8.453], [5.426, 1.963, 6.365], [8.206, 9.865, 11.228], [10.122, 3.412, 12.9], [9.339, 2.092, 8.093], [1.422, 2.11, 6.257], [8.844, 5.83, 5.491], [1.598, 0.598, 6.838], [1.896, 0.184, 11.044], [3.38, 0.715, 11.344], [8.451, 7.486, 10.207], [9.036, 8.365, 6.149], [3.262, 2.285, 11.674], [6.899, 2.22, 6.931], [4.636, 3.947, 14.327], [2.257, 0.732, 8.316], [5.534, 5.871, 11.028], [8.897, 9.033, 9.973], [7.51, 6.721, 7.585], [4.508, 1.939, 7.719], [8.569, 0.456, 6.196], [1.941, 7.977, 11.567], [10.486, 10.064, 14.212], [5.689, 4.797, 7.111], [5.695, 6.004, 9.428], [2.621, 10.382, 5.802], [6.006, 6.187, 7.884], [9.541, 4.578, 6.206], [8.461, 1.982, 6.712], [5.098, 7.182, 11.77], [7.104, 5.578, 11.556], [10.498, 9.167, 10.129], [9.264, 9.726, 6.986], [3.086, 3.889, 11.829], [1.119, 9.298, 11.272], [1.624, 3.633, 6.812], [8.858, 10.16, 13.948], [7.934, 9.427, 12.785], [5.227, 0.574, 5.55], [4.391, 4.668, 11.263], [0.638, 4.596, 5.947], [1.615, 4.455, 11.437], [5.017, 7.252, 7.163], [6.479, 9.966, 13.285], [4.925, 9.894, 13.78], [9.304, 4.631, 7.84], [4.519, 5.859, 5.014], [5.155, 7.275, 5.536], [0.322, 10.137, 7.03], [10.686, 6.019, 14.625], [3.966, 10.176, 12.466], [6.736, 7.377, 5.152], [4.086, 3.017, 15.586], [4.384, 8.617, 5.115], [4.37, 9.854, 7.661], [7.611, 7.333, 15.599], [9.824, 3.676, 10.291], [10.459, 4.295, 11.662], [8.979, 3.137, 5.69], [0.356, 9.427, 12.737], [10.008, 3.449, 8.725], [3.158, 4.025, 13.484], [9.787, 5.851, 11.843], [4.255, 2.557, 21.334], [2.495, 6.231, 18.718], [9.498, 1.146, 20.849], [4.257, 1.184, 22.809], [2.508, 3.674, 21.032], [4.25, -0.244, 18.893], [0.756, 2.56, 21.33], [7.77, 2.249, 19.166], [6.084, 0.79, 18.689], [7.797, 5.022, 18.903], [6.003, 1.146, 20.848], [4.253, 6.444, 22.78], [0.838, 4.994, 18.992], [0.754, 7.567, 19.122], [7.756, 10.2, 18.939], [2.51, 8.931, 21.02], [5.975, 6.069, 18.704], [9.57, 2.213, 17.203], [7.755, 4.005, 22.853], [4.16, 7.62, 19.178], [4.252, 4.002, 22.855], [0.758, 7.814, 21.301], [6.003, 5.152, 22.418], [9.504, 3.672, 21.038], [5.548, 7.257, 17.125], [4.261, 9.24, 22.839], [9.508, -0.11, 22.426], [0.754, 8.797, 17.237], [6.003, 3.672, 21.043], [0.757, 4.005, 22.847], [7.758, 7.811, 21.305], [4.241, 3.563, 17.584], [0.754, 6.444, 22.772], [6.001, 6.399, 20.826], [4.345, 2.275, 19.138], [9.591, 6.139, 18.792], [6.012, 8.929, 21.023], [2.508, 6.404, 20.822], [2.463, 7.513, 17.112], [8.23, 3.97, 15.425], [7.752, 1.186, 22.81], [0.76, 9.242, 22.839], [0.757, 1.186, 22.8], [9.478, 0.815, 18.691], [4.259, 7.812, 21.302], [7.752, 6.445, 22.781], [7.805, 3.507, 17.466], [5.995, 4.547, 17.292], [7.714, 7.531, 19.011], [2.461, 2.194, 17.311], [9.499, 6.401, 20.823], [7.762, 9.241, 22.844], [4.199, 5.053, 19.009], [2.569, 4.84, 17.108], [0.76, 10.21, 18.776], [2.507, 5.152, 22.411], [9.396, 9.872, 17.115], [7.753, 2.558, 21.336], [0.75, 2.218, 19.216], [7.777, 8.672, 17.322], [9.505, 5.152, 22.413], [0.67, 0.952, 14.644], [9.651, 7.301, 17.12], [6.01, -0.11, 22.427], [2.511, 1.148, 20.847], [0.777, 3.492, 17.548], [9.508, 8.929, 21.021], [2.511, -0.11, 22.425], [2.534, 10.076, 16.942], [2.473, 0.82, 18.762], [4.196, 8.796, 17.476], [6.037, 9.774, 17.122], [0.968, 3.626, 15.526], [5.84, 1.839, 15.164], [6.272, 2.025, 17.061], [5.838, 3.149, 13.727], [5.696, 7.001, 15.15], [4.609, 5.439, 14.903], [8.217, 7.777, 12.787], [2.176, 5.261, 15.027], [2.612, 1.193, 15.523], [0.481, 8.834, 15.148], [0.748, 7.435, 13.33], [10.003, 2.716, 14.634], [9.004, 5.849, 15.547], [4.617, 8.433, 14.352], [2.45, 6.76, 13.888], [4.483, 0.514, 14.844], [9.605, 4.782, 17.26], [3.556, 7.729, 12.65]]}, "run_times": ["melt and quench of 2 cells with the learned potential PET-MAD, 64 runs (162 atoms): 2,016 to 4,498 s each on 4 vCPUs (AMD EPYC, Intel Xeon).", "r²SCAN relaxation, 128 runs (162 atoms): 100 to 1,011 s each on 16 vCPUs (AMD EPYC, Intel Xeon).", "HSE06 single point, 4 runs (162 atoms): 415 to 846 s each on 16 vCPUs (AMD EPYC, Intel Xeon)."]}